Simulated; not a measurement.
{"formula": "Tl3NpSn2S6", "space_group": "C2/m", "property": "relaxed structure and formation energy", "method": {"name": "r²SCAN+rVV10", "program": "dft", "known_error": "On compounds of Pa to Cm in our tests, with or without rVV10, it missed over 50 measured formation enthalpies by 0.07 to 0.08 eV per atom and 147 volumes by 2.2% on average."}, "notes": ["A learned potential took the relaxation's first steps, and DFT finished it. No distortion of lower symmetry was looked for, except any that an order of spins or orbitals brings, so the crystal may be unstable against one.", "The values with spin–orbit coupling rest on a further run, with no atom moved and the spins started along c. All the others leave it out. With Pa to Cm we haven't tested the coupling's effect on the formation energy against measurement, and it can differ much between functionals and between programs.", "The hull is built from a list of measured and predicted phases of these elements, in the same method. Most of those were relaxed by a learned potential and then loosely by DFT, which in a few left the potential's cell as it was.", "In our tests the cohesive energies of Th to Cm missed by up to 1 eV per atom.", "Without spin–orbit coupling, which lowers free atoms of Tl, Pb, Bi and Po, the cohesive energy is too high.", "The states at the Fermi level are averaged over about 0.1 eV.", "A label such as Tl1 counts that element's sites, in the structure's order.", "Our list of phases has no other structure of this formula, so none was compared.", "A partly filled 5f shell has several states in r²SCAN, and a calculation can end in one that is up to 0.1 eV per atom above the lowest, with another gap and another ranking of the magnetic orders.", "The moments on neptunium are the spins alone, without the orbital moment, which opposes the spin and is usually as large or larger. The real moments on neptunium, and their order, may be quite different, or they may vanish.", "Neptunium has no stable isotope, so this crystal is radioactive.", "r²SCAN+rVV10 can give a metal moments that are too large, or that the real one lacks, and can choose the wrong order."], "structure": {"cell": {"a": 7.053, "b": 12.173, "c": 7.638, "beta": 107.58}, "sites": [["Tl", "2a", 0, 0, 0], ["Tl", "4g", 0, 0.3303, 0], ["Np", "2d", 0, 0.5, 0.5], ["Sn", "4h", 0, 0.1666, 0.5], ["S", "4i", 0.2468, 0, 0.7038], ["S", "8j", 0.2263, 0.339, 0.6985]], "relaxed_in": "r²SCAN+rVV10", "before_relaxation": {"source": "a calculated one from the Alexandria database", "space_group": "C2/m", "cell": {"a": 7.229, "b": 12.427, "c": 7.657, "beta": 107.9}, "sites": [["Tl", "2a", 0, 0, 0], ["Tl", "4g", 0, 0.3305, 0], ["Np", "2d", 0, 0.5, 0.5], ["Sn", "4h", 0, 0.1669, 0.5], ["S", "4i", 0.2637, 0, 0.7057], ["S", "8j", 0.218, 0.3465, 0.6963]]}}, "values": {"formation_energy_eV_per_atom": -0.811, "energy_above_hull_meV_per_atom": 44, "cohesive_energy_eV_per_atom": 3.92, "band_gap_eV": 0.0, "states_at_fermi_level_per_eV_per_atom": 0.4, "unenhanced_sommerfeld_coefficient_mJ_per_K2_per_mol_of_atoms": 0.94, "density_g_per_cm3": 6.8, "volume_Å3_per_atom": 26.05, "magnetic_order": "antiferromagnetic", "kind_of_order_is_decided_in_this_method": true, "net_moment_μB_per_formula_unit": 0.0, "formation_energy_with_spin_orbit_eV_per_atom": -0.768, "band_gap_with_spin_orbit_eV": 0.0, "states_at_fermi_level_with_spin_orbit_per_eV_per_atom": 0.4, "dimensions_of_bonding": 3, "is_polar": false, "nearest_neighbours_Å": {"Np–S": 2.69, "Sn–S": 2.79, "Tl–S": 3.17}, "neighbours": {"Tl1": "6 S (4 at 3.19 and 2 at 3.24 Å) [TlS₆ octahedron, angles 76 to 104°]", "Tl2": "6 S (2 at 3.17, 2 at 3.18 and 2 at 3.25 Å) [TlS₆ octahedron, angles 76 to 102°]", "Np": "6 S (4 at 2.69 and 2 at 2.70 Å) [NpS₆ octahedron, angles 86 to 94°]", "Sn": "6 S (4 at 2.79 and 2 at 2.82 Å) [SnS₆ octahedron, angles 82 to 96°]", "S1": "1 Np at 2.70 Å, 2 Sn at 2.82 Å and 3 Tl (2 at 3.18 and 1 at 3.24 Å)", "S2": "1 Np at 2.69 Å, 2 Sn at 2.79 Å and 3 Tl (1 at 3.17, 1 at 3.19 and 1 at 3.25 Å)"}, "lowest_mixture_of_other_formulas": [{"formula": "Tl4SnS4", "space_group": "P2_1/c", "share_of_atoms": 0.5, "formation_energy_eV_per_atom": -0.499, "structure_is_from": "the Materials Project"}, {"formula": "Np3S5", "space_group": "Pnma", "share_of_atoms": 0.222, "formation_energy_eV_per_atom": -2.07, "structure_is_from": "the Materials Project"}, {"formula": "SnS", "space_group": "Pnma", "share_of_atoms": 0.194, "formation_energy_eV_per_atom": -0.522, "structure_is_from": "the Materials Project"}, {"formula": "Tl2SnS3", "space_group": "Pnma", "share_of_atoms": 0.083, "formation_energy_eV_per_atom": -0.519, "structure_is_from": "our own calculations"}], "energy_above_that_mixture_meV_per_atom": 44}, "notes_on_the_results": {"notes": ["Through its 6 S, each Tl shares edges with 6 Tl, 2 Np and 4 Sn, and corners with 2 Np and 4 Sn. Through its 6 S, Np shares edges with 6 Tl and 6 Sn, and corners with 6 Tl. Through its 6 S, Sn shares edges with 6 Tl, 3 Np and 3 Sn, and corners with 6 Tl.", "The formation energy is relative to hcp Tl, α-Np, grey Sn and orthorhombic S₈.", "The Tl₂SnS₃ in the mixture lies 18 meV per atom below a measured form, which is in space group C2/m (COD 1540278).", "Its Fermi level lies about 0.3 eV below a gap of about 0.6 eV, with 2 holes between them for every 24 atoms. r²SCAN puts the filled 5f levels of neptunium too high and the empty ones too low, which can close a gap."]}, "run_times": {"relaxation_and_ground_state": ["The learned potential PET-OMat, first guess at the structure, which DFT may not use (12 atoms): 20 s on 4 vCPUs (AMD EPYC).", "r²SCAN+rVV10 single point (12 atoms, 30 k-points, spin-polarised): 2.2 min on 4 vCPUs (Intel Xeon).", "r²SCAN+rVV10 single point, 11 runs (light settings): from 12 s (12 atoms, 180 k-points) to 2.2 min (24 atoms, 90 k-points, spin-polarised) on 16 vCPUs, summing to 12 min.", "r²SCAN+rVV10 relaxation, 5 runs (spin-polarised): from 2.0 min (12 atoms, 288 k-points, 4 steps) to 5.3 min (24 atoms, 144 k-points, 5 steps) on 16 vCPUs (AMD EPYC), summing to 21 min.", "r²SCAN+rVV10 single point with band energies (24 atoms, 144 k-points, bands at 196 k-points, spin-polarised): 13 min on 16 vCPUs (Intel Xeon).", "r²SCAN+rVV10 single point with density of states (24 atoms, 32 k-points, 256-point k-mesh for the density of states, spin-polarised): 98 s on 16 vCPUs (AMD EPYC).", "r²SCAN+rVV10+SOC single point with density of states (24 atoms, 32 k-points, 256-point k-mesh for the density of states): 39 min on 16 vCPUs (Intel Xeon).", "Together these used 23 vCPU-hours."]}}